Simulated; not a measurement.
{"material": "amorphous Al₀.₇Ga₀.₃O₁.₅ on Ge", "family": "amorphous insulators on silicon, germanium and other cubic channels", "design": {"channel": "Ge", "host": "Al", "guest": "Ga", "share": 0.3, "nitrogen": 0}, "what": "band alignment of amorphous Al₀.₇Ga₀.₃O₁.₅ and Ge(001), as the mean of 10 stacks", "method": "A stack is periodic, with two abrupt interfaces on Ge(001), and has no native oxide, interlayer or hydrogen. No fixed charge is added. The insulator has just enough extra anions to take the electrons of the faces' cut bonds. The insulator was melted and quenched between the faces by the learned potential PET-MAD, with every mass set to 25 u, under restraints that keep the channel whole, its back bonds free of anions, the anions apart and the film unpolarised. Then r²SCAN relaxed it for up to about eight steps at one k-point, with the channel's inner planes held, and lined up the two sides by the potentials at their atoms. The insulator's edges are medians over 6 cells of the glass alone, which PET-MAD quenched and r²SCAN relaxed. They are from PBE0 with 1/ε∞ of exact exchange, in one snapshot of PET-MAD's zero-point and 300 K vibrations. The channel's edges are HSE06's at r²SCAN's lattice, with the valence edge raised as spin–orbit coupling raises r²SCAN's. The code is our DFT code, but for the channel's lattice and spin–orbit shift and the glass's ε∞, which are VASP's. VASP is version 6.6.1, in our patched build r9 for the channel, and our patched build r10 for the permittivity. Stacks and cells of the glass are tested by their structures, with limits of our own, and those that fail are left out of the means. A stack fails if no chain of bonds leads through its insulator, if it holds a molecule of N₂, or if it partly crystallised. A cell of the glass fails for either of the last two reasons, and also counts as partly crystallised if neighbouring cations' bond-order vectors q₆ overlap by over 0.5 on average. One with a bond between two anions is also run in r²SCAN on 2×2×2 k-points, and fails unless it has a gap of at least 0.5 eV there. Any that fail several tests are counted under only one. The method's own check against measurements was made without these tests. PET-MAD gives forces in two ways, as the gradient of its energy and by a quicker direct prediction, which needn't agree with it. The glass alone was quenched with the gradient. The stacks, and the glasses in the method's own check against measurements, were quenched with the direct forces. On average, the middles of the stacks' films are 96% as dense as the glass. In 2 of the 10 stacks that count, the potential bends inside the channel as if that had lost electrons to the film. The optical permittivity is from r²SCAN in VASP.", "check_against_measurements": {"summary": "This method failed its check, against internal photoemission from one group on 12 channels and photoemission from seven groups on silicon. Between channels, a change in the insulator's conduction edge over the channel's valence edge was 0.68 eV off (root mean square), where 0.5 was allowed and predicting no change gives 0.70. A change of insulator was 0.69 eV off for electrons, against 0.64, and 0.87 for holes, against 0.92. Without silica, both were about twice as far off as predicting no change. Against internal photoemission, the conduction edges of insulators other than silica lay 0.5 eV too low on silicon, on average, and 0.5 eV too high on germanium. Barriers for holes were 0.7 eV too high on average, and Al₂O₃'s and HfO₂'s on silicon 0.9 to 2.3 eV too high. Nine of the alloy channels weren't compared, SiGe among them. The channel's gap, which the barrier for electrons subtracts, is unchecked, as are the density, the permittivity and the bonds.", "properties": {}}, "caveats": ["The potential feels no long-range field, and it sets where the ions near the interface end up, and so the interface's dipole. Melting eight pairs again in r²SCAN moved their mean barriers by up to 0.7 eV, and the standard errors leave that out.", "A stack has a gap if r²SCAN gives it over 0.3 eV at its one k-point. The others are averaged in, and the mean is unsound if they are the majority.", "By our own rule, a cell is partly crystallised if its cations' strongest Bragg peak is over half a perfect crystal's. Glassy ones have 0.15 to 0.4 of it, and some lie between.", "The hybrid's gaps of these glasses can miss those of real films by about 2 eV either way. Silica's is 9.9 eV against a measured 8.9 (Afanas'ev and Stesmans, 2000)."], "against_photoemission": "This very pair wasn't compared. In the check's Al₂O₃ on Ge, the insulator's conduction edge over the channel's valence edge is 0.58 eV above one group's measured value, and the barrier for holes is 0.48 eV above what follows from that group's gap of the insulator. This design may miss by another amount.", "percent_of_stacks_with_a_gap": 100.0, "channel_gap_ev": 0.618, "values": {"electron_barrier_ev": 1.703, "hole_barrier_ev": 3.915, "insulator_gap_ev": 6.236, "density_g_cm3": 3.604, "optical_permittivity": 2.867}, "standard_errors_of_sampling": {"electron_barrier_ev": 0.123, "hole_barrier_ev": 0.101, "insulator_gap_ev": 0.136, "density_g_cm3": 0.045, "optical_permittivity": 0.022}, "standard_deviation_between_stacks_ev": 0.265, "with_the_glass_edges_from": {"r2scan": {"electron_barrier_ev": 0.851, "hole_barrier_ev": 2.171}, "hse06": {"electron_barrier_ev": 1.147, "hole_barrier_ev": 3.013}, "dielectric_dependent_pbe0_at_rest": {"electron_barrier_ev": 1.823, "hole_barrier_ev": 4.088}}, "tests_of_the_structures": {"stacks": {"calculated": 10, "passed": 10}, "cells_of_the_glass": {"calculated": 6, "passed": 6}}, "definitions": "The barrier for holes is the channel's valence edge less the insulator's, and that for electrons is the insulator's conduction edge less the channel's. By our own rule, the glass's valence edge passes over one filled level for every 20 anions, which in oxides usually puts it 0.2 to 0.7 eV under the highest, and with nitrogen can put it further. Its conduction edge passes over up to as many empty levels that are spread over fewer than ten atoms.", "run_times": ["r²SCAN and HSE06 on the channel's crystal in our DFT code (8 atoms): 44 s on 16 vCPUs (Intel Xeon).", "melt and quench of the insulator on the channel with PET-MAD, 10 runs (254 atoms): 967 to 1,960 s each on 16 vCPUs (AMD EPYC, Intel Xeon).", "r²SCAN relaxation of the stack in our DFT code, 10 runs (254 atoms): 199 to 619 s each on 16 vCPUs (AMD EPYC, Intel Xeon).", "melt, quench and vibrations of the glass with PET-MAD, on its energy's gradient, 6 runs (125 atoms): 5,572 to 5,765 s each on 4 vCPUs (AMD EPYC).", "r²SCAN relaxation of the glass in our DFT code, 6 runs (125 atoms): 160 to 303 s each on 16 vCPUs (AMD EPYC, Intel Xeon).", "levels of the glass in our DFT code, once with HSE06 and twice with dielectric-dependent PBE0, 6 runs (125 atoms): 225 to 389 s each on 16 vCPUs (AMD EPYC, Intel Xeon)."]}